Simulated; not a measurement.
{"property": "hyperfine couplings of a paramagnetic defect, as ESR and ENDOR would see them", "host": "hafnon, HfSiO₄", "formula": "HfSiO4", "defect": "F on a site of O next to P on a site of Si", "symbol": "F_O–P_Si", "charge": 1, "spin_S": "1/2", "method": "Every coupling is calculated by DFT, and not measured, in the plane-wave PAW program VASP 6.6.1 (a patched build), with the tensors as in Szász, Hornos, Marsman and Gali (Phys. Rev. B 88, 075202). Each is under its method's name: the screened hybrid HSE06; DD-PBE0, an unscreened hybrid with a share of 1/ε∞ = 0.269 of exact exchange (with ε∞ from r²SCAN in our DFT code); the meta-GGA r²SCAN; or the GGA PBEsol. With less exact exchange a trapped carrier tends to spread further. The cell has 180 sites, on r²SCAN's lattice from our DFT code, with the Γ point alone, a cutoff of 400 eV and the PAW files F, Hf_sv, O, P_GW and Si_GW. The starting structure and the spin came from an earlier search over sites, shapes and spins, in r²SCAN and HSE06 in our DFT code. HSE06 relaxed it at that spin, aiming at forces under 0.05 eV/Å. Each method was then made self-consistent at that one structure and spin, from HSE06's orbitals. The contact term includes VASP's perturbative term for the core's polarisation at F and O, which VASP finds with a GGA's potential in every method. It leaves out the frozen core's polarisation at Hf, P and Si. No quadrupole coupling is given for Hf, as the field gradient there depends too much on the PAW file or on spin–orbit coupling. The calculation is scalar-relativistic, with no spin–orbit coupling, and so has no g shift and no orbital term. It has no vibrations either. Nuclear spins, moments and abundances are from EasySpin's table, after Stone (IAEA INDC(NDS)-0658 and 0650).", "lab_check": "For nuclei other than transition-metal guests' own, the method passed its check against 73 measured couplings of 45 centres: HSE06's median error in a coupling's size was 7%, with 65 within 30%. DD-PBE0's was 7%, r²SCAN's 10% and PBEsol's 19%. HSE06's median error in 16 measured quadrupole couplings' sizes was 8%, and 58 of 71 centres had the point group of their source's model. Signs weren't checked, and many of the measured values were read from abstracts or from others' tables. Another 8 measured centres have no finished calculation.", "known_error": "In tests in HSE06 on a few centres, the largest coupling of the atom with the most spin changed by up to 7% in a cell twice as large (5 centres, in SiC, AlN, Si₃N₄ and HfO₂), by up to 3% with a higher cutoff and finer grids (9 centres), and by under 1% when relaxed further (10). In the first two of those tests, weaker couplings changed by up to 11% and 6%. All of those were at the Γ point. For five more centres in smaller cells of InGaZnO₄, In₂O₃ and ZnO, three of them at a mean-value point, the higher cutoff and finer grids changed none by over 4%. In narrower gaps the spin reaches further, and the errors are larger: for Se⁺ in Si, in PBEsol, 512 sites on a mesh changed the nearest Si's coupling by about 20%, and a weaker one by over a factor of two. Each PAW file was tested on a few small radicals or free ions, against all-electron X2C in PySCF in the same functional, with the coupling's operator by our own code. Each isotope below has VASP's error in a for the worst test with s-like spin, and for the worst with pure p or d spin, whose a comes from polarisation alone, where there was such a test. Those errors are percentages of the all-electron HSE06 value, and a positive one lies on the side away from zero. With p or d spin, much of r²SCAN's and PBEsol's difference from HSE06 in a is this error in the core's treatment, so b and the atoms' spins compare the functionals more fairly. The field gradients weren't tested in that way. Quadrupole couplings of B, Zn, Ga, Ge and In may be somewhat off. Searching 61 defects again, with three times the random moves, found a lower state at 7 of their 183 stable charges (4%).", "definitions": "Couplings are for H = S·A·I, with the state's whole spin S, and include the sign of the isotope's magnetic moment. The isotropic part a is the contact term. The axial part b is half of the dipolar principal value of largest size, so an axial tensor has a + 2b along its axis and a − b across it. At g = 2, 28.0 MHz splits a line by 1 mT. Vzz is the electric field gradient's principal value of largest size, and η is |Vxx − Vyy|/|Vzz|. In the methods other than HSE06, b and Vzz are from the principal values whose axes lie nearest to HSE06's. An atom's spin is the net spin, in electrons, of all the space that is nearer to it than to any other atom, so a vacancy's is shared among its neighbours. The parts by angular momentum are those within its PAW sphere, which misses much of a diffuse orbital and can take in some of a neighbour's. Places are in Å from the defect's middle. They and the axes are in the Cartesian frame of the primitive cell below. A small v is a vacancy.", "notes": ["In the search this charge was never the lowest, at any Fermi level in the gap, so it would be seen only out of equilibrium, as after light or irradiation."], "structure_in_HSE06": {"in_words": "One F lies on a 3-fold site of O, with 2 Hf at 2.08 to 2.22 Å, 2 O at 2.38 to 2.45 Å and 1 P at 2.62 Å. One P lies 0.89 Å from a 4-fold site of Si, with 3 O at 1.54 Å. Those two atoms are 2.62 Å apart.", "atoms_as_element_x_y_z_spin": ["F 0.00 1.05 0.79 0.00", "P 0.00 -1.05 -0.79 0.50", "O 0.00 -1.40 0.71 0.08", "O -1.19 -0.31 -1.43 0.09", "O 1.19 -0.30 -1.43 0.09", "Hf 0.00 3.10 1.11 0.00", "Hf 0.00 -0.20 2.62 0.01", "O -0.01 1.85 3.03 0.00", "O 0.00 -2.32 -3.03 0.07", "Si 0.00 -3.52 -1.90 0.02", "O 1.21 -3.55 -0.80 0.05", "O -1.21 -3.55 -0.81 0.05", "O 2.06 -0.23 2.17 0.00", "O -2.06 -0.23 2.17 0.00", "O 1.21 3.03 -0.80 0.00", "O -1.21 3.03 -0.80 0.00", "Hf 0.00 -0.21 -3.52 0.00"]}, "spin_on_all_atoms_by_element": {"HSE06": {"F": 0.0, "Hf": 0.02, "O": 0.45, "P": 0.5, "Si": 0.02}, "DD-PBE0": {"F": 0.0, "Hf": 0.02, "O": 0.45, "P": 0.5, "Si": 0.02}, "r²SCAN": {"F": 0.0, "Hf": 0.03, "O": 0.45, "P": 0.5, "Si": 0.02}, "PBEsol": {"F": 0.0, "Hf": 0.04, "O": 0.48, "P": 0.46, "Si": 0.03}}, "isotopes": {"³¹P": {"I": "1/2", "γ/2π_MHz/T": 17.251, "natural_abundance_percent": 100.0, "tests_on_radicals": {"with s-like spin": {"all_electron_a_in_HSE06_MHz": 1159, "VASP's_error_percent": {"HSE06": 2, "r²SCAN": -4, "PBEsol": 3}}, "with pure p spin": {"all_electron_a_in_HSE06_MHz": 131, "VASP's_error_percent": {"HSE06": 14, "r²SCAN": -21, "PBEsol": 31}}, "VASP's_error_in_b_in_HSE06_percent": -1}}, "¹⁹F": {"I": "1/2", "γ/2π_MHz/T": 40.078, "natural_abundance_percent": 100.0, "tests_on_radicals": {"with s-like spin": {"all_electron_a_in_HSE06_MHz": 999, "VASP's_error_percent": {"HSE06": -1, "r²SCAN": 7, "PBEsol": 0}}, "with pure p spin": {"all_electron_a_in_HSE06_MHz": 153, "VASP's_error_percent": {"HSE06": 32, "r²SCAN": 205, "PBEsol": 59}}, "VASP's_error_in_b_in_HSE06_percent": 1}}, "¹⁷O": {"I": "5/2", "γ/2π_MHz/T": -5.774, "Q_barn": -0.0256, "natural_abundance_percent": 0.038, "tests_on_radicals": {"with s-like spin": {"all_electron_a_in_HSE06_MHz": -275, "VASP's_error_percent": {"HSE06": 3, "r²SCAN": 15, "PBEsol": 6}}, "with pure p spin": {"all_electron_a_in_HSE06_MHz": -58.8, "VASP's_error_percent": {"HSE06": 5, "r²SCAN": 69, "PBEsol": 19}}, "VASP's_error_in_b_in_HSE06_percent": 2}}, "¹⁷⁷Hf": {"I": "7/2", "γ/2π_MHz/T": 1.728, "Q_barn": 3.37, "natural_abundance_percent": 18.6, "tests_on_radicals": {"with pure d spin": "none", "with s-like spin": {"all_electron_a_in_HSE06_MHz": 511, "VASP's_error_percent": {"HSE06": 10, "r²SCAN": 10, "PBEsol": 12}}, "VASP's_error_in_b_in_HSE06_percent": -7}}, "²⁹Si": {"I": "1/2", "γ/2π_MHz/T": -8.465, "natural_abundance_percent": 4.6832, "tests_on_radicals": {"with s-like spin": {"all_electron_a_in_HSE06_MHz": -416, "VASP's_error_percent": {"HSE06": 1, "r²SCAN": -5, "PBEsol": 2}}, "with pure p spin": {"all_electron_a_in_HSE06_MHz": -145, "VASP's_error_percent": {"HSE06": 3, "r²SCAN": -15, "PBEsol": 8}}, "VASP's_error_in_b_in_HSE06_percent": -1}}}, "about_the_shells": "No symmetry was imposed on the runs. The approximate point group has those of the crystal's operations that keep the nearby atoms within 0.07 Å (0.2 Å in a flexible network, if its bonds match), and the main spins and their couplings within 15%, in HSE06 or on a mesh if one was run. Spins and tensors are averaged over it, since the supercell and its k-point often have less symmetry than the defect. Where they split like nuclei by more than that, the group found is too low. A shell is the nuclei of one element that lie about as far from the defect's middle and whose principal values match within about 5% of the largest, by symmetry or by chance. Its values are their mean, and its place, neighbours and axis are those of one of them. Only the defect's own atoms, those with the most spin and the most strongly coupled are given, and none that lies nearly as close to the defect's image in the next cell. The values are for one frozen structure, whose spin can be gathered on fewer atoms than ESR finds. A real centre that hops or tunnels between like distortions shows their average, and one on another of the host's sites may differ.", "approximate_point_group": "Cs", "shells": [{"nucleus": "³¹P", "count": 1, "role": "the defect's own and the one with the most spin in HSE06", "place_Å": "0.00 -1.05 -0.79", "neighbours": "3 O at 1.54 Å", "spin_on_each_atom": {"HSE06": 0.501, "DD-PBE0": 0.503, "r²SCAN": 0.497, "PBEsol": 0.461}, "spin_in_its_sphere_in_HSE06": {"s": 0.113, "p": 0.226, "d": 0.049}, "isotropic_a_MHz": {"HSE06": 2443, "DD-PBE0": 2452, "r²SCAN": 2475, "PBEsol": 2330}, "axial_b_MHz": {"HSE06": 174, "DD-PBE0": 176, "r²SCAN": 170, "PBEsol": 152}, "principal_values_in_HSE06_MHz": [2791, 2271, 2267], "axis_of_b_in_HSE06": "0.00 0.93 0.38"}, {"nucleus": "¹⁹F", "count": 1, "role": "the defect's own", "place_Å": "0.00 1.05 0.79", "from_the_nearest_atom_with_the_most_spin_Å": 2.62, "neighbours": "2 Hf at 2.08 to 2.22 Å and 1 O at 2.38 Å", "spin_on_each_atom": {"HSE06": 0.0, "DD-PBE0": 0.0, "r²SCAN": 0.0, "PBEsol": 0.001}, "isotropic_a_MHz": {"HSE06": 0.24, "DD-PBE0": 0.21, "r²SCAN": 0.58, "PBEsol": 2.15}, "core's_part_of_a_in_HSE06_MHz": -0.11, "axial_b_MHz": {"HSE06": 2.1, "DD-PBE0": 2.07, "r²SCAN": 2.07, "PBEsol": 2.52}, "principal_values_in_HSE06_MHz": [4.44, -1.94, -1.79], "axis_of_b_in_HSE06": "0.00 0.80 0.60"}, {"nucleus": "¹⁷O", "count": 1, "place_Å": "0.00 -1.40 0.71", "from_the_nearest_atom_with_the_most_spin_Å": 1.54, "neighbours": "1 P at 1.54 Å and 2 Hf at 2.26 Å", "spin_on_each_atom": {"HSE06": 0.084, "DD-PBE0": 0.084, "r²SCAN": 0.083, "PBEsol": 0.083}, "spin_in_its_sphere_in_HSE06": {"s": 0.006, "p": 0.064}, "isotropic_a_MHz": {"HSE06": -56.5, "DD-PBE0": -56.8, "r²SCAN": -60.6, "PBEsol": -55.2}, "core's_part_of_a_in_HSE06_MHz": 10.8, "axial_b_MHz": {"HSE06": -15.3, "DD-PBE0": -15.4, "r²SCAN": -15.3, "PBEsol": -14.1}, "principal_values_in_HSE06_MHz": [-87.1, -42.1, -40.3], "axis_of_b_in_HSE06": "0.00 0.37 0.93", "quadrupole_coupling_eQVzz/h_MHz": {"HSE06": -5.3, "DD-PBE0": -5.32, "r²SCAN": -5.12, "PBEsol": -4.89}, "η_in_HSE06": 0.51}, {"nucleus": "¹⁷O", "count": 2, "place_Å": "1.19 -0.30 -1.43", "from_the_nearest_atom_with_the_most_spin_Å": 1.54, "neighbours": "1 P at 1.54 Å and 2 Hf at 2.20 to 2.41 Å", "spin_on_each_atom": {"HSE06": 0.088, "DD-PBE0": 0.088, "r²SCAN": 0.087, "PBEsol": 0.089}, "spin_in_its_sphere_in_HSE06": {"s": 0.004, "p": 0.072}, "isotropic_a_MHz": {"HSE06": -36.0, "DD-PBE0": -36.2, "r²SCAN": -40.2, "PBEsol": -34.0}, "core's_part_of_a_in_HSE06_MHz": 12.6, "axial_b_MHz": {"HSE06": -16.1, "DD-PBE0": -16.1, "r²SCAN": -16.0, "PBEsol": -15.2}, "principal_values_in_HSE06_MHz": [-68.1, -20.2, -19.6], "axis_of_b_in_HSE06": "0.33 0.94 -0.01", "quadrupole_coupling_eQVzz/h_MHz": {"HSE06": -5.32, "DD-PBE0": -5.34, "r²SCAN": -5.18, "PBEsol": -4.88}, "η_in_HSE06": 0.46}, {"nucleus": "¹⁷O", "count": 1, "place_Å": "0.00 -2.32 -3.03", "from_the_nearest_atom_with_the_most_spin_Å": 2.57, "neighbours": "1 Si at 1.65 Å and 2 Hf at 2.16 to 2.24 Å", "spin_on_each_atom": {"HSE06": 0.067, "DD-PBE0": 0.067, "r²SCAN": 0.067, "PBEsol": 0.069}, "spin_in_its_sphere_in_HSE06": {"s": 0.004, "p": 0.046}, "isotropic_a_MHz": {"HSE06": -35.4, "DD-PBE0": -35.7, "r²SCAN": -38.6, "PBEsol": -31.9}, "core's_part_of_a_in_HSE06_MHz": 7.64, "axial_b_MHz": {"HSE06": -10.2, "DD-PBE0": -10.2, "r²SCAN": -10.5, "PBEsol": -9.9}, "principal_values_in_HSE06_MHz": [-55.8, -25.2, -25.1], "axis_of_b_in_HSE06": "0.00 0.29 0.96", "quadrupole_coupling_eQVzz/h_MHz": {"HSE06": 3.18, "DD-PBE0": 3.16, "r²SCAN": 2.93, "PBEsol": 2.95}, "η_in_HSE06": 0.86}, {"nucleus": "¹⁷O", "count": 2, "place_Å": "-1.21 -3.55 -0.81", "from_the_nearest_atom_with_the_most_spin_Å": 2.78, "neighbours": "1 Si at 1.64 Å and 2 Hf at 2.13 to 2.28 Å", "spin_on_each_atom": {"HSE06": 0.053, "DD-PBE0": 0.053, "r²SCAN": 0.054, "PBEsol": 0.058}, "spin_in_its_sphere_in_HSE06": {"s": 0.003, "p": 0.037}, "isotropic_a_MHz": {"HSE06": -22.1, "DD-PBE0": -22.3, "r²SCAN": -24.6, "PBEsol": -20.1}, "core's_part_of_a_in_HSE06_MHz": 6.33, "axial_b_MHz": {"HSE06": -8.2, "DD-PBE0": -8.19, "r²SCAN": -8.46, "PBEsol": -8.32}, "principal_values_in_HSE06_MHz": [-38.5, -14.0, -13.8], "axis_of_b_in_HSE06": "0.38 0.92 -0.06", "quadrupole_coupling_eQVzz/h_MHz": {"HSE06": -2.72, "DD-PBE0": -2.73, "r²SCAN": -2.55, "PBEsol": -2.41}, "η_in_HSE06": 0.71}, {"nucleus": "¹⁷⁷Hf", "count": 1, "place_Å": "0.00 -0.20 2.62", "from_the_nearest_atom_with_the_most_spin_Å": 3.52, "neighbours": "7 O at 2.09 to 2.26 Å and 1 F at 2.22 Å", "spin_on_each_atom": {"HSE06": 0.011, "DD-PBE0": 0.011, "r²SCAN": 0.012, "PBEsol": 0.014}, "spin_in_its_sphere_in_HSE06": {"p": 0.001, "d": 0.01}, "isotropic_a_MHz": {"HSE06": 16.2, "DD-PBE0": 16.1, "r²SCAN": 16.1, "PBEsol": 17.6}, "axial_b_MHz": {"HSE06": 1.62, "DD-PBE0": 1.62, "r²SCAN": 1.56, "PBEsol": 1.79}, "principal_values_in_HSE06_MHz": [19.5, 14.7, 14.6], "axis_of_b_in_HSE06": "0.00 0.52 0.85"}, {"nucleus": "²⁹Si", "count": 1, "place_Å": "0.00 -3.52 -1.90", "from_the_nearest_atom_with_the_most_spin_Å": 2.71, "neighbours": "4 O at 1.62 to 1.65 Å", "spin_on_each_atom": {"HSE06": 0.022, "DD-PBE0": 0.022, "r²SCAN": 0.02, "PBEsol": 0.024}, "spin_in_its_sphere_in_HSE06": {"s": -0.002, "p": -0.003, "d": 0.002}, "isotropic_a_MHz": {"HSE06": 16.9, "DD-PBE0": 17.3, "r²SCAN": 18.0, "PBEsol": 10.9}, "axial_b_MHz": {"HSE06": -1.03, "DD-PBE0": -1.02, "r²SCAN": -0.92, "PBEsol": -1.24}, "principal_values_in_HSE06_MHz": [18.1, 17.9, 14.9], "axis_of_b_in_HSE06": "0.00 0.72 0.70"}], "agreement_between_methods": {"about": "Each is against HSE06. The overlap is 1 − Σ|s − s′|/Σ(|s| + |s′|) over all atoms, and is 1 where their spins are the same. The counts and the mean are over the shells above that have a principal value of 5 MHz or more in HSE06, and the mean is of the changes' sizes, in the principal value whose axis lies nearest to that of HSE06's largest. DD-PBE0 has nearly HSE06's share of exact exchange in this host, so their agreement is little test.", "DD-PBE0": {"overlap_of_the_atoms'_spins": 1.0, "shells_with_the_same_sign_of_a": "7 of 7", "same_strongest_shell": true, "mean_change_in_the_largest_principal_value_percent": 1}, "r²SCAN": {"overlap_of_the_atoms'_spins": 0.99, "shells_with_the_same_sign_of_a": "7 of 7", "same_strongest_shell": true, "mean_change_in_the_largest_principal_value_percent": 5}, "PBEsol": {"overlap_of_the_atoms'_spins": 0.96, "shells_with_the_same_sign_of_a": "7 of 7", "same_strongest_shell": true, "mean_change_in_the_largest_principal_value_percent": 10}}, "host_crystal": {"space_group": "I4_1/amd", "primitive_cell_Å": ["3.2906 3.2906 2.9854", "-3.2906 -3.2906 2.9854", "3.2906 -3.2906 -2.9854"], "supercell_matrix": [[3, 1, 1], [-1, 0, 2], [-2, -3, -2]], "nearest_image_Å": 13.7}, "run_times": ["a rough start in PBEsol or PBEsol+U, an HSE06 relaxation, and the couplings in HSE06 and then in the three other methods, in VASP (180 atoms): 13,395 s on 16 vCPUs (AMD EPYC)."]}